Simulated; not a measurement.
{"formula": "BaGa2Se2S2", "space_group": "Cccm", "property": "effective masses", "method": {"name": "r²SCAN+rVV10 without spin–orbit coupling or phonons, as the bare bands' conductivity masses, averaged over each edge's carriers at 300 K", "program": "The DFT code and BoltzTraP2 26.3.1", "known_error": "In our tests against HSE06 with spin–orbit coupling, r²SCAN's mean masses were 8% off for the electrons of 12 semiconductors and 13% off for the holes of nine, which were mostly too light."}, "notes": ["A carrier's mass is the harmonic mean over directions.", "The distance to the next band is the least at one k-point, among the states within 0.1 eV of the edge.", "Coordinates of k are in the reciprocal axes of the conventional cell.", "The remaining notes are on the crystal's structure and ground state.", "The gap in r²SCAN+rVV10 is typically 20 to 30% too narrow, by our tests."], "structure": {"cell": {"a": 6.145, "b": 11.006, "c": 11.214}, "sites": [["Ba", "4a", 0, 0, 0.25], ["Ga", "8l", 0.0077, 0.2567, 0], ["Se", "8l", 0.2431, 0.9156, 0], ["S", "8k", 0.25, 0.25, 0.1556]], "relaxed_in": "r²SCAN+rVV10", "starting_structure": "a calculated one, made by putting other elements into a structure from the Materials Project or the Crystallography Open Database and relaxing it with the learned potential PET-OMat"}, "values": {"electron_mass_mₑ": 0.43, "electron_masses_by_direction_mₑ": {"along b": 0.4, "along a": 0.4, "along c": 0.51}, "electron_density_of_states_mass_mₑ": 0.42, "effective_density_of_conduction_states_at_300_K_per_cm3": 6.9e+18, "conduction_bottom_at": "zone-boundary point k = (0, 1, 0)", "distance_to_the_next_conduction_band_eV": 0.85, "hole_mass_mₑ": 0.83, "hole_masses_by_direction_mₑ": {"along b": 0.38, "along a": 1.1, "along c": 10}, "hole_density_of_states_mass_mₑ": 1.6, "effective_density_of_valence_states_at_300_K_per_cm3": 4.9e+19, "valence_top_at": "Γ", "distance_to_the_next_valence_band_eV": 0.0}, "ground_state": {"method": "r²SCAN+rVV10", "program": "dft", "energy_above_hull_meV_per_atom": 11, "magnetic_order": "none"}, "run_times": {"this_property": ["r²SCAN+rVV10 single point with band energies, 5 runs (14 atoms, 24 k-points): from 10 s (bands at 34 k-points) to 24 s (bands at 320 k-points) on 16 vCPUs (AMD EPYC), summing to 97 s.", "r²SCAN+rVV10 single point with band energies, 2 runs (14 atoms, 24 k-points): 12 s (bands at 1 k-point) and 15 s (bands at 14 k-points) on 4 vCPUs (AMD EPYC).", "BoltzTraP2, band interpolation and Boltzmann transport (14 atoms, 5 bands, 399 irreducible k-points): 10 s on 4 vCPUs (AMD EPYC).", "Together these used 28 vCPU-minutes."]}}